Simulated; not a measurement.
{"formula": "Cu3NbS4", "space_group": "P-43m", "property": "Seebeck coefficient against doping and temperature", "of": {"carriers": "electrons"}, "method": {"name": "Boltzmann equation at a constant relaxation time, on r²SCAN's bands with spin–orbit coupling", "program": "The DFT code and BoltzTraP2 26.3.1"}, "notes": ["BoltzTraP2 interpolated the bands from 65 k-points that symmetry leaves distinct, and misses further points near the edges by about 1 meV.", "Each mass is that of one parabolic band with as many electrons and the same conductivity or Seebeck coefficient.", "While one sign of carrier conducts, the coefficient depends on how the relaxation time changes with energy, and not on its length. The second set of values has scattering in proportion to the density of states, which in doped crystals missed measurements by more, nearly always falling short, and sometimes had the wrong sign.", "The highest power factor is sought among the dopings of 10¹⁷ to 10²¹ per cm³ that give the coefficient the carriers' own sign, and leave the Fermi level within 0.5 eV of the gap.", "Doping only moves the Fermi level in the static crystal's bands, which is crude at 10²¹ per cm³. Phonon drag and polarons are left out, and whether the crystal can be so doped or so heated isn't calculated.", "The remaining notes are on the crystal's structure and ground state.", "r²SCAN puts Cu's and Ag's filled d levels too high, so such a compound's gap is typically 0.6 to 1.1 eV too narrow, and can close."], "caution": "Some of these results are doubtful; see the notes after them.", "structure": {"cell": {"a": 5.485}, "sites": [["Cu", "3c", 0, 0.5, 0.5], ["Nb", "1b", 0.5, 0.5, 0.5], ["S", "4e", 0.2568, 0.2568, 0.2568]], "relaxed_in": "r²SCAN", "starting_structure": "a measured one from the Crystallography Open Database"}, "values": {"net_doping_per_cm3": [1e+18, 1e+19, 1e+20, 1e+21], "seebeck_coefficient_microvolt_per_K": {"300 K": [-621, -423, -230, -79], "600 K": [-709, -510, -314, -132], "900 K": [-754, -556, -359, -168]}, "seebeck_coefficient_with_scattering_by_density_of_states_microvolt_per_K": {"300 K": [-570, -373, -184, -48], "600 K": [-657, -459, -264, -88], "900 K": [-704, -506, -308, -119]}, "conductivity_over_relaxation_time_1e18_per_ohm_m_s": {"300 K": [0.022, 0.22, 2.2, 20], "600 K": [0.02, 0.2, 2.0, 18], "900 K": [0.017, 0.17, 1.7, 15]}, "undoped_seebeck_coefficient_microvolt_per_K": {"900 K": 55}, "undoped_seebeck_coefficient_with_scattering_by_density_of_states_microvolt_per_K": {"900 K": 190}, "undoped_conductivity_over_relaxation_time_1e18_per_ohm_m_s": {"900 K": 0.00019}, "undoped_carriers_of_each_sign_per_cm3": {"900 K": 5200000000000000.0}, "fermi_level_above_the_conduction_band_bottom_eV": {"300 K": [-0.12, -0.06, 0.0, 0.12], "600 K": [-0.3, -0.18, -0.06, 0.1], "900 K": [-0.51, -0.33, -0.15, 0.06]}, "conductivity_mass_in_electron_masses": {"300 K": [1.3, 1.3, 1.3, 1.4], "600 K": [1.4, 1.4, 1.4, 1.5], "900 K": [1.6, 1.7, 1.7, 1.8]}, "seebeck_mass_in_electron_masses": {"300 K": [2.7, 2.7, 2.7, 2.8], "600 K": [2.6, 2.6, 2.6, 2.6], "900 K": [2.5, 2.5, 2.5, 2.4]}, "highest_power_factor_over_relaxation_time_1e10_W_per_m_K2_s": {"300 K": 14, "600 K": 33, "900 K": 43}, "doping_at_that_power_factor_per_cm3": {"300 K": 4e+20, "600 K": 7e+20, "900 K": 9e+20}, "seebeck_coefficient_at_that_power_factor_microvolt_per_K": {"300 K": -137, "600 K": -160, "900 K": -177}, "gap_of_these_bands_eV": 1.79}, "ground_state": {"method": "r²SCAN", "program": "dft", "energy_above_hull_meV_per_atom": 0, "magnetic_order": "none"}, "notes_on_the_results": {"notes": ["The bands have a gap of 1.79 eV, against a gap of 1.83 eV without spin–orbit coupling.", "Within 0.3 eV of their bottom, the conduction bands have minima at X (3 valleys). Valleys with a barrier of under 15 meV between them count as one.", "The undoped values hang on the gap, and the coefficient above all on the assumption that electrons and holes have the same relaxation time. At 900 K they hold only for a perfect crystal, since a real one's defects can outnumber so few carriers. At 900 K the coefficient can be tens of μV/K off, since the sums count no state over 18 kT from the Fermi level. At 300 and 600 K the gap is too wide for the sums to give them."], "on_the_method": {"known_error": "In our only tests with gaps over 1 eV in r²SCAN, on three oxides and TiCoSb, whose gaps reach 2.2 eV, it fell short of all 14 measured coefficients, typically by a third."}}, "run_times": {"this_property": ["r²SCAN+SOC single point with band energies, 2 runs (8 atoms, 54 k-points): 15 s (bands at 2 k-points) and 25 s (bands at 19 k-points) on 4 vCPUs (AMD EPYC).", "r²SCAN+SOC single point with band energies (8 atoms, 54 k-points, bands at 84 k-points): 23 s on 16 vCPUs (AMD EPYC).", "BoltzTraP2, band interpolation and Boltzmann transport (8 atoms, 22 bands, 65 irreducible k-points): 6 s on 4 vCPUs (AMD EPYC).", "BoltzTraP2, band interpolation and search for valleys (8 atoms, 22 bands, 65 irreducible k-points): 3 s on 4 vCPUs (AMD EPYC).", "Together these used 9.4 vCPU-minutes."]}}